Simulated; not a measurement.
{"formula": "AuGa", "space_group": "Pnma", "property": "electric field gradients and quadrupole couplings", "method": {"name": "r²SCAN", "program": "dft", "known_error": "These runs use's own PAW data, which differ from the ground state's."}, "notes": ["The gradients are for atoms at rest. Vzz is the tensor's principal value of largest size. A coupling is the size of eQVzz/h, for the isotope's tabulated quadrupole moment Q (Stone, IAEA, INDC(NDS)-0833, 2021).", "Spin–orbit coupling is left out, which can move the gradients at and beside Au. In our tests it moved some heavy elements' by next to nothing, and Bi's in Bi₂Se₃ by over half."], "caution": "Some of these results are doubtful; see the notes after them.", "values": {"sites": {"Au": {"Vzz_1e21_V_per_m2": -9.21, "asymmetry": 0.83, "Vzz_axis": "at 46° to its shortest bond (to Ga)", "isotope": "197Au", "quadrupole_coupling_size_MHz": 122, "highest_NQR_line_MHz": 67.4}, "Ga": {"Vzz_1e21_V_per_m2": -3.9, "asymmetry": 0.04, "isotope": "69Ga", "quadrupole_coupling_size_MHz": 16.1, "highest_NQR_line_MHz": 8.06}}}, "structure": {"cell": {"a": 6.101, "b": 3.658, "c": 6.36}, "sites": [["Au", "4c", 0.0043, 0.25, 0.1886], ["Ga", "4c", 0.1793, 0.25, 0.5759]], "relaxed_in": "r²SCAN", "starting_structure": "a measured one from the Crystallography Open Database"}, "ground_state": {"method": "r²SCAN", "program": "dft", "energy_above_hull_meV_per_atom": 0, "magnetic_order": "none"}, "notes_on_the_results": {"notes": ["By Löwdin's projections in the DFT code, Au's d orbitals hold 9.57 electrons, and dxy + dx²−y² − (dxz + dyz)/2 − dz² is +0.02, with z along the axis of Vzz. These counts move charge from anions to cations, so they compare only between sites with like neighbours, and to about 0.03 electron. A positive imbalance makes Vzz more positive, but uneven p orbitals, which aren't counted, often outweigh it.", "The gradient at Au is less sure than the known error says. Those of linear gold(I) were 11 to 38% too small, and those of square-planar gold(III) up to 1.9 mm/s off, most of all where the measured one is near zero.", "At Ga, a coarser mesh of k-points may change the gradient by up to a quarter, or by 0.04 × 10²¹ V/m² where it is small.", "Where the asymmetry is near 1, Vzz's sign and axis say little.", "The remaining notes are on the crystal's structure and ground state.", "Its cell's b ends 7% longer than in the measured structure from which it began, which is beyond the usual error."]}, "run_times": {"this_property": ["r²SCAN single point with electric field gradients (8 atoms, 2,904 k-points): 1.9 min on 4 vCPUs (Intel Xeon).", "r²SCAN single point with electric field gradients on a coarser k-mesh as a check (8 atoms, 1,344 k-points): 60 s on 4 vCPUs (Intel Xeon).", "r²SCAN single point (8 atoms, 600 k-points): 20 s on 4 vCPUs (AMD EPYC).", "Together these used 13 vCPU-minutes."]}}